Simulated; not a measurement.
{"formula": "MoO3", "space_group": "P6_3/m", "property": "point defect", "of": {"defect": "O vacancy", "site": ["O", "6h", 0.0141, 0.2818, 0.25]}, "method": {"name": "r²SCAN supercell at one k-point, searched from several starting structures in PBEsol, corrected for its size, and set against HSE06's band edges", "program": "VASP 6.6.1, with our DFT code for the band edges and the permittivity, and pydefect 0.10.1 for the correction", "known_error": "Seven anion vacancies' levels were 0.6 eV from measured ones on average; formation energies were 0.5 eV off for Schottky and Frenkel pairs, nearly all in halides, and a like calculation of neutral oxygen vacancies was 0.8 eV off."}, "notes": ["Charges from +2 to −2 were calculated, in a supercell of 72 atoms whose images lie 10.7 Å apart. There, at one mean-value k-point, away from Γ, VASP relaxed nine defect structures with PBEsol, and then, with r²SCAN, the best at each charge that the defect held. A relaxation stops, often at its first step in the second functional, once it is predicted to gain under 4 meV more in the first or 8 meV in the second, and that gain is counted. One that runs out of steps may have up to 50 meV left. The size correction (after Kumagai and Oba) uses a static permittivity of 7.7 to 15.1 by axis. Of three sites it is on the one that is lowest at a charge of +2, by 0.02 and 0.19 eV in PBEsol. Its other charges were started only there, and on another site its levels may differ.", "In such a compound of Mo, HSE06's gap may be too wide as well as too narrow, and the levels' depths err with it. The edges' error also passes into the formation energies of charged states, and of those with a shallow or localised carrier.", "The remaining notes are on the crystal's structure and ground state.", "In a wide-gap oxide of Ti, V, Nb, Ta, Mo or W, the gap in r²SCAN is typically 0 to 15% below the measured edge of absorption, by our tests."], "caution": "Some of these results are doubtful; see the notes after them.", "structure": {"cell": {"a": 10.745, "c": 3.692}, "sites": [["Mo", "6h", 0.1086, 0.461, 0.25], ["O", "6h", 0.0141, 0.2818, 0.25], ["O", "6h", 0.2153, 0.7155, 0.25], ["O", "6h", 0.5013, 0.422, 0.25]], "relaxed_in": "r²SCAN", "starting_structure": "a calculated one from the Open Quantum Materials Database"}, "values": {"host_band_gap_eV": 4.32, "stable_charges": [2, 1, 0], "further_charges_may_be_stable": true, "transition_levels": [{"charges": "+2/+1", "above_valence_band_eV": 1.97, "below_conduction_band_eV": 2.35, "kind": "electron localised at the defect"}, {"charges": "+1/0", "above_valence_band_eV": null, "below_conduction_band_eV": null}], "formation_energy_with_fermi_level_at_valence_band_top_eV": {"+2": -2.61, "+1": -0.65, "0": 2.89}, "formation_energy_with_fermi_level_in_mid_gap_eV": 1.51, "growth_for_these_energies": {"chemical_potentials_from_elements_at_0_K_eV": {"O": 0.0}, "in_equilibrium_with": ["the phases into which the crystal would decompose, in its place"]}, "unpaired_electrons": {"+2": 0, "+1": 1, "0": 0}, "capture_of_a_carrier": {"charge_before": 1, "captures": "hole", "zero_phonon_line_eV": 1.97, "relaxation_energy_eV": 0.9, "mean_phonon_energy_meV": 89, "huang_rhys_factor": 10.1, "classical_barrier_to_nonradiative_capture_eV": 0.32, "emission_peak_if_radiative_eV": 1.07, "emission_width_at_300_K_eV": 0.69}}, "ground_state": {"method": "r²SCAN", "program": "our DFT code", "energy_above_hull_meV_per_atom": 45, "magnetic_order": "none"}, "notes_on_the_results": {"notes": ["Aligned by the mean electrostatic potential, HSE06's valence-band top lies 0.74 eV below r²SCAN's, and its conduction-band bottom 0.42 eV above r²SCAN's, whose gap is 3.16 eV with the supercell's settings. Unless it is said below, a deep level stays put while those edges move, so its depth changes by that edge's shift.", "At the level (+2/+1) the electron is localised on a single Mo (one with 6 O neighbours). Its energy is taken from the orbital that it fills, in the distorted cell with that orbital empty, since r²SCAN would spread it out, and moves with the conduction-band bottom from r²SCAN to HSE06. The level (+1/0) isn't settled, since if the localised electron comes out too deep, it comes out too near the conduction band. The crossing (+2/0) doesn't depend on that, and lies 2.75 eV above the valence-band top.", "At a charge of +2, its nearest Mo (at first 1.67 Å away) moves about 0.6 Å outwards. At a charge of 0, its nearest Mo (at first 1.67 Å away) moves about 0.65 Å outwards. At a charge of +1 the defect has the localised electron. 65% of its orbital is on one Mo, with 9% on another Mo nearby. The first Mo's 6 bonds to O, of 1.65 to 2.37 Å, change by between −0.01 and +0.12 Å.", "By these energies the crystal can't form from O₂ at 1000 K and 1 bar (−1.10 eV for O), so, of the growths that its competing phases allow, the one that needs the least of that gas is taken, whether or not it is the best. These energies put the crystal 11 meV per atom above its competing phases of other formulas, which is within the functional's error, so it is taken as level with them, which narrows the chemical potentials' range or fixes them.", "At a charge of +1 the defect can capture a hole from the valence-band top, which frees 1.97 eV. The atoms then move, by 1.7 amu^½ Å in mass-weighted distance, and give 0.90 eV to phonons, so the emission peaks at 1.07 eV. Of that relaxation, 0.49 eV is the correction for the cell's size, mostly for the ions' polarisation beyond it. The motion and its forces are only those within the cell. By the forces that set off that motion, the phonons' mean energy is 89 meV, and so the Huang–Rhys factor is 10. That makes the band 0.66 eV wide at half its height in the cold, and 0.69 eV at 300 K. The two states' parabolas cross 0.32 eV up, which is the classical barrier to capture without light. Any error in HSE06's gap passes into these energies. Stiff modes rule the phonons' mean energy, so the Huang–Rhys factor is a lower bound. The hole is taken from its band's edge, though by this method it first traps itself in this crystal, by 0.67 eV, which would lower the zero-phonon line by as much. In our tests in GaN, this method's emission peaks were 0.15 to 0.9 eV too low.", "These further numbers aren't settled. A state at a charge of −1 isn't counted, since this method can't put a further, loosely held electron on the same footing as the trapped first one. If it is counted, then by r²SCAN's own states, at +2, +1, 0 and −1, without the trapped one, (0/−1) lies 0.04 eV below the conduction-band bottom. A carrier in a wide orbital is counted from its band edge there, and moves with it from r²SCAN to HSE06. The energy of so spread an electron depends on the cell. At its one k-point, the perfect crystal's lowest empty level lies 0.04 eV above the conduction-band bottom.", "By this method an electron also traps itself in the perfect crystal, by 0.50 eV, so no more than the rest of its depth binds it to the defect.", "These numbers aren't settled, and are only for information. Counted from the valence-band top, the runs put the level (+1/0) at 3.54 eV.", "With the Fermi level less than 1.31 eV above the valence-band top its energy is below zero, so it would form until it had pushed the Fermi level back.", "The remaining notes are on the crystal's structure and ground state.", "The crystal lies 45 meV per atom above another structure of this formula, one from the Materials Project in space group P2_1/c.", "Another structure of this formula, a measured one (COD 9014987) in space group Pnma, lies 17 meV per atom below the crystal."]}, "run_times": {"this_property": ["Our DFT code, r²SCAN single point (24 atoms, 54 k-points): 16 s on 4 vCPUs (Intel Xeon).", "Our DFT code, HSE06 single point with band energies, 2 runs (24 atoms, 20 k-points): 56 s (bands at 1 k-point) and 1.8 min (bands at 2 k-points) on 16 vCPUs (Intel Xeon).", "Our DFT code, r²SCAN single point with band energies (24 atoms, 72 k-points, bands at 4 k-points): 12 s on 4 vCPUs (Intel Xeon).", "Our DFT code, r²SCAN DFPT Γ-point phonons, permittivity and Born charges with their ground state (24 atoms, 54 k-points, further k-points of its own for the field's response): 58 s on 16 vCPUs (AMD EPYC).", "pydefect, finite-size charge corrections, 14 runs: 2 to 3 s each on 4 vCPUs, summing to 32 s.", "Its runs, timed or not, include those on the perfect crystal, and any on an element, but not those behind its hull of competing phases."]}}